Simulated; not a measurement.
{"formula": "TiVSe3", "space_group": "R-3", "property": "electric field gradients and quadrupole couplings", "method": {"name": "r²SCAN", "program": "dft", "known_error": "In our tests on 74 crystals, none a known magnet or with a U, 83 quadrupole couplings lay typically 10% from the measured ones, but small ones can be far off, and in four salts with nearly degenerate d orbitals Fe's Mössbauer splittings were mostly 1.6 to 3 times too large."}, "notes": ["The gradients are for atoms at rest. Vzz is the tensor's principal value of largest size. A coupling is the size of eQVzz/h, for the isotope's tabulated quadrupole moment Q (Stone, IAEA, INDC(NDS)-0833, 2021).", "The gradients are those of the magnetic state, whose order, uneven filling of the orbitals or slight distortion can give a site a gradient or an asymmetry that the structure's symmetry forbids. Where it makes a site's atoms differ, the largest is given. An NQR line leaves out the hyperfine field of that order, which would split it.", "The remaining notes are on the crystal's structure and ground state.", "r²SCAN can choose the wrong magnetic order, or give one to a crystal that really has none."], "caution": "The crystal's structure or ground state is in some doubt; see the notes after the results.", "values": {"sites": {"Ti": {"Vzz_1e21_V_per_m2": -2.45, "asymmetry": 0.0, "isotope": "49Ti", "quadrupole_coupling_size_MHz": 14.6, "highest_NQR_line_MHz": 3.13}, "V": {"Vzz_1e21_V_per_m2": 0.48, "asymmetry": 0.0, "Vzz_axis": "along c", "isotope": "51V", "quadrupole_coupling_size_MHz": 0.608, "highest_NQR_line_MHz": 0.13}, "Se": {"Vzz_1e21_V_per_m2": -5.86, "asymmetry": 0.33}}}, "structure": {"cell": {"a": 6.389, "c": 17.527}, "sites": [["Ti", "6c", 0, 0, 0.1685], ["V", "6c", 0, 0, 0.3366], ["Se", "18f", -0.0042, 0.3262, 0.2495]], "relaxed_in": "r²SCAN", "starting_structure": "a calculated one from the Alexandria database"}, "ground_state": {"method": "r²SCAN", "program": "dft", "energy_above_hull_meV_per_atom": 44, "magnetic_order": "antiferromagnetic"}, "notes_on_the_results": {"notes": ["By Löwdin's projections, V's d orbitals hold 3.77 electrons, and dxy + dx²−y² − (dxz + dyz)/2 − dz² is +0.07, with z along the axis of Vzz. These counts move charge from anions to cations, so they compare only between sites with like neighbours, and to about 0.03 electron. A positive imbalance makes Vzz more positive, but uneven p orbitals, which aren't counted, often outweigh it.", "The remaining notes are on the crystal's structure and ground state.", "Calculated moments can open a gap as narrow as this crystal's in one that is really a metal, as r²SCAN's do in TaSe₂, though a real gap may also be wider."]}, "run_times": {"this_property": ["r²SCAN single point with electric field gradients (20 atoms, 108 k-points, spin-polarised): 14 s on 16 vCPUs (AMD EPYC).", "r²SCAN single point (20 atoms, 108 k-points, spin-polarised): 27 s on 16 vCPUs (AMD EPYC).", "Together these used 11 vCPU-minutes."]}}